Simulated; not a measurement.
{"formula": "Ti3Ni7As4", "space_group": "C2/m", "property": "relaxed structure and formation energy", "method": {"name": "r²SCAN", "program": "dft", "known_error": "On compounds other than oxides and halides in our tests, it missed measured formation enthalpies by 0.06 eV per atom and volumes by 1.6% on average. Its competing phases and elements may have used any of our builds. Put on one zero, their energies agreed within 0.13 meV per atom in nine of ten, but about one magnetic run in fifty ended in another state."}, "notes": ["A learned potential took the relaxation's first steps, and DFT finished it. No distortion of lower symmetry was looked for, except any that an order of spins or orbitals brings, so the crystal may be unstable against one.", "The hull is built from a list of measured and predicted phases of these elements, in the same method. Most of those were relaxed by a learned potential and then loosely by DFT, which in a few left the potential's cell as it was.", "In our tests the cohesive energies of 22 transition metals missed by 0.4 eV per atom on average, and a compound carries its elements' errors in proportion.", "The states at the Fermi level are averaged over about 0.1 eV.", "A label such as Ti1 counts that element's sites, in the structure's order.", "The formation energy is relative to ω-Ti (lower in r²SCAN than its usual form), ferromagnetic fcc Ni and black As (not its usual form).", "Our list of phases has no other structure of this formula, so none was compared."], "values": {"formation_energy_eV_per_atom": -0.59, "energy_above_hull_meV_per_atom": 12, "cohesive_energy_eV_per_atom": 4.74, "band_gap_eV": 0.0, "states_at_fermi_level_per_eV_per_atom": 0.57, "unenhanced_sommerfeld_coefficient_mJ_per_K2_per_mol_of_atoms": 1.35, "density_g_per_cm3": 7.84, "volume_Å3_per_atom": 12.92, "magnetic_order": "none", "dimensions_of_bonding": 3, "is_polar": false, "nearest_neighbours_Å": {"Ni–As": 2.28, "Ti–Ni": 2.57, "Ti–As": 2.67}, "neighbours": {"Ti1": "6 As (2 at 2.67 and 4 at 2.74 Å) and 10 Ni (2 at 3.09, 4 at 3.13 and 4 at 3.18 Å) [TiAs₆ octahedron, angles 85 to 95°]", "Ti2": "10 Ni at 2.57 to 2.90 Å and 4 As (2 at 2.70 and 2 at 2.75 Å) [1 more As at 3.47 Å]", "Ni1": "2 As at 2.29 Å (180° apart), 6 Ni (4 at 2.54 and 2 at 2.66 Å) and 4 Ti at 2.73 Å", "Ni2": "3 As (1 at 2.38 and 2 at 2.40 Å), 5 Ni (2 at 2.53, 2 at 2.65 and 1 at 2.66 Å) and 4 Ti (2 at 2.68, 1 at 2.78 and 1 at 3.09 Å) [1 more As at 3.12 Å]", "Ni3": "4 As (1 at 2.28, 2 at 2.30 and 1 at 2.33 Å), 3 Ni (1 at 2.63 and 2 at 2.64 Å) and 5 Ti (3 at 2.90 and 2 at 3.13 Å) [NiAs₄ tetrahedron, angles 104 to 112°]", "Ni4": "3 As (1 at 2.32 and 2 at 2.33 Å), 5 Ni (2 at 2.53, 2 at 2.54 and 1 at 2.63 Å) and 2 Ti at 2.57 and 2.76 Å", "As1": "6 Ni (1 at 2.29, 2 at 2.30 and 3 at 2.33 Å) and 3 Ti (1 at 2.67 and 2 at 2.75 Å)", "As2": "5 Ni at 2.28 to 2.40 Å and 4 Ti (2 at 2.70 and 2 at 2.74 Å)"}, "shortest_distances_of_other_pairs_Å": {"Ti–Ti": 3.68}, "lowest_mixture_of_other_formulas": [{"formula": "Ti3Ni4As4", "space_group": "Pm", "share_of_atoms": 0.624, "formation_energy_eV_per_atom": -0.76, "structure_is_from": "OQMD"}, {"formula": "Ni12As5", "space_group": "I4/m", "share_of_atoms": 0.2, "formation_energy_eV_per_atom": -0.224, "structure_is_by_analogy": true}, {"formula": "TiNi3", "space_group": "P6_3/mmc", "share_of_atoms": 0.176, "formation_energy_eV_per_atom": -0.465, "structure_is_from": "the Materials Project"}], "energy_above_that_mixture_meV_per_atom": 12}, "structure": {"cell": {"a": 13.829, "b": 3.698, "c": 8.619, "beta": 124.81}, "sites": [["Ti", "2a", 0, 0, 0], ["Ti", "4i", 0.3226, 0, 0.3295], ["Ni", "2c", 0, 0, 0.5], ["Ni", "4i", 0.1672, 0, 0.4363], ["Ni", "4i", 0.3119, 0, 0.9838], ["Ni", "4i", 0.4839, 0, 0.6862], ["As", "4i", 0.1073, 0, 0.8232], ["As", "4i", 0.3416, 0, 0.7492]], "relaxed_in": "r²SCAN", "before_relaxation": {"source": "a guess, made by putting other elements into another crystal's structure, and relaxing or resizing it with learned potentials", "space_group": "C2/m", "cell": {"a": 13.819, "b": 3.714, "c": 8.609, "beta": 124.83}, "sites": [["Ti", "2a", 0, 0, 0], ["Ti", "4i", 0.3212, 0, 0.326], ["Ni", "2c", 0, 0, 0.5], ["Ni", "4i", 0.1669, 0, 0.4381], ["Ni", "4i", 0.3117, 0, 0.9841], ["Ni", "4i", 0.4833, 0, 0.6849], ["As", "4i", 0.1071, 0, 0.8239], ["As", "4i", 0.3424, 0, 0.7502]]}}, "notes_on_the_results": {"notes": ["Through its 6 As, Ti1 shares edges with 4 Ti and 10 Ni, and corners with 8 Ti (Ti–As–Ti 138 to 147°) and 12 Ni. Through its 4 As, Ti2 shares edges with 3 Ti and 5 Ni, and corners with 4 Ti (Ti–As–Ti 138 to 147°) and 12 Ni. Through its 2 to 4 As, each Ni shares edges with 0 to 5 Ti and 0 to 3 Ni, and corners with 3 to 8 Ti and 8 to 13 Ni (Ni–As–Ni 65 to 156°).", "The relaxed crystal is itself among the listed phases, one built by analogy with a form of Mg₃Ni₇As₄.", "No lower state came from starting with parallel or opposed spins."]}, "run_times": {"relaxation_and_ground_state": ["The learned potential PET-OMat, first guess at the structure, which DFT may not use (14 atoms): 11 s on 4 vCPUs (AMD EPYC).", "r²SCAN single point, 3 runs (14 atoms): from 22 s (200 k-points, light settings) to 39 s (192 k-points, light settings) on 4 vCPUs (Intel Xeon), summing to 93 s.", "r²SCAN single point, 10 runs: from 16 s (14 atoms, 200 k-points, spin-polarised, light settings) to 42 s (28 atoms, 96 k-points, spin-polarised, light settings) on 16 vCPUs (Intel Xeon), summing to 4.2 min.", "r²SCAN relaxation (14 atoms, 240 k-points, 5 steps): 23 s on 16 vCPUs (Intel Xeon).", "r²SCAN single point with band energies (14 atoms, 288 k-points, bands at 347 k-points): 53 s on 16 vCPUs (Intel Xeon).", "Together these used 95 vCPU-minutes."]}}